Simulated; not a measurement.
{"series": "the O 1s line of O that is bonded to two In and one Si at an interface, from that of the amorphous InGaZnO₄ there, by the stack", "what_changes": "the stack, and the atom's own place and strain", "about": "These values are gathered from the members' own records, and the series may have further members that aren't given here. A pair of members is compared in the methods that have both. The methods disagree on it if two put it in opposite orders, each by more than any stated margin, and it's otherwise too close to tell if one is within that margin. Signs are counted likewise. A percentage is null where the mean size is within the margin. Agreement between methods doesn't show that they're right.", "quantities": [{"quantity": "its shift, in eV", "methods_and_checks": ["XPS binding energies by ΔSCF in VASP 6.6.1, with plane waves to 420 eV and PAW potentials, in the screened hybrid HSE06, the meta-GGA r²SCAN and the GGA PBEsol, each self-consistent. A binding energy is the total energy with one core electron taken from one atom, less the ground state's, with the atoms held. The valence electrons relax about the hole. The hole is spherical and has no spin, and the other core electrons are frozen, so there are no multiplets, spin–orbit splittings, satellites or widths. The structures were relaxed beforehand in our DFT code's HSE06. The runs have the one k-point (¼, ¼, ¼). The electron leaves the cell, and the hole's periodic images are removed by this study's own solution of Komsa and Pasquarello's model, with the layers' calculated optical permittivities. That leaves a lone hole at its nearest interface, with the thick layer on each side going on for ever, and with any layer of under 8.5 Å between them as it is. No layer has free carriers. Each binding energy is calculated as a difference from the same line in a gas, and put on an absolute scale by the measured O 1s at 539.9 eV in H₂O (as given in Huang, J. Chem. Theory Comput., 20, 7990, 2024). A shift uses no measured value. The valence edge of amorphous InGaZnO₄ is its bulk's, at the layer's middle in the clean stack, in each functional's own bands, and a crystal's includes spin–orbit coupling. Its distance from this cell's last filled level is our DFT code's, with r²SCAN's for PBEsol. A measurement from the Fermi level is higher by that level's height over the edge. Against measurements, this study's HSE06 values (r²SCAN's at metals) were off on average by 0.32 eV (28.4%) in 55 shifts of atoms at interfaces or defects (with the right sign in 50 of the 51 of 0.3 eV or more), 0.33 eV (12.1%) in 16 shifts between layers (with the right sign in 16 of the 16 of 0.3 eV or more) and 0.42 eV (42% of a typical shift of 1 eV) in 38 lines counted from another element's or from a metal's Fermi level. Our marks are 25% with nine right signs in ten for each of the first two groups, and 0.5 eV for the third. By those, the first misses. Without GeO₂'s values, whose miss led us to change Ge's PAW file, the first group was 0.29 eV (26.6%) off, and the first misses. 49 more measured values have no calculated one. A measured peak's assignment to a bonding is itself often inferred, and some were measured on another shell, as Ga's and Ge's 3d. Of the shifts in the first two groups, O's 12 were 0.50 eV (32.1%) off. As a test of the frozen core, HSE06's shifts between gas molecules were set against all-electron ΔSCF in PySCF: O 1s was, on average over 15 shifts, 0.02 eV (1%) off. Each value is one atom's, in one small model, and atoms of one bonding differ by a few tenths of an eV in a glass. The core is frozen but for the hole."], "members": [{"member": "O101 in a stack of amorphous SiO₂ on amorphous InGaZnO₄ (model 2), 0.5 Å into the amorphous InGaZnO₄ from interface 2", "HSE06": 0.87, "r²SCAN": 0.85, "PBEsol": 0.76}, {"member": "O228 in a stack of amorphous SiO₂ on amorphous InGaZnO₄, at interface 2", "HSE06": 1.06, "r²SCAN": 1.04, "PBEsol": 0.92}, {"member": "O241 in a stack of amorphous SiO₂ on amorphous InGaZnO₄ (model 2), 0.4 Å into the amorphous SiO₂ from interface 1", "HSE06": 1.64, "r²SCAN": 1.6, "PBEsol": 1.44}, {"member": "O66 in a stack of amorphous SiO₂ on amorphous InGaZnO₄, 0.5 Å into the amorphous InGaZnO₄ from interface 1", "HSE06": 0.35, "r²SCAN": 0.37, "PBEsol": 0.27}], "agreement": {"margin": 0.1, "all methods": {"on_each_member's_sign": {"agree": 4, "disagree": 0}, "on_each_pair's_order": {"agree": 6, "disagree": 0}}, "r²SCAN against HSE06": {"on_each_member's_sign": {"agree": 4, "disagree": 0}, "on_each_pair's_order": {"agree": 6, "disagree": 0}, "mean_difference": -0.015, "mean_absolute_difference_as_percent_of_the_mean_size": 2.6, "mean_absolute_difference_in_changes_between_members_as_percent_of_their_mean_size": 4.4}, "PBEsol against HSE06": {"on_each_member's_sign": {"agree": 4, "disagree": 0}, "on_each_pair's_order": {"agree": 6, "disagree": 0}, "mean_difference": -0.132, "mean_absolute_difference_as_percent_of_the_mean_size": 13.5, "mean_absolute_difference_in_changes_between_members_as_percent_of_their_mean_size": 9.6}}}]}